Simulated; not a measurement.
{"formula": "CsCu2IBrCl", "space_group": "P2_1/m", "property": "relaxed structure and formation energy", "method": {"name": "r²SCAN+rVV10", "program": "dft"}, "notes": ["A learned potential took the relaxation's first steps, and DFT finished it. No distortion of lower symmetry was looked for, except any that an order of spins or orbitals brings, so the crystal may be unstable against one.", "The values with spin–orbit coupling rest on a further run, with no atom moved. All the others leave it out.", "The hull is built from a list of measured and predicted phases of these elements, in the same method. Most of those were relaxed by a learned potential and then loosely by DFT, which in a few left the potential's cell as it was.", "In our tests the cohesive energies of 22 transition metals missed by 0.4 eV per atom on average, and a compound carries its elements' errors in proportion.", "Our list of phases has no other structure of this formula, so none was compared.", "r²SCAN binds monovalent Cu in halides too weakly against divalent Cu and the metal, by 0.3 to 0.5 eV for each Cu atom in our tests against measurement. So it makes the real CuCl, CuBr and CuI unstable, and halides with less Cu too stable.", "r²SCAN+rVV10 puts Cu's and Ag's filled d levels too high, so such a compound's gap is typically 1 to 2 eV too narrow, and can close."], "structure": {"cell": {"a": 7.544, "b": 5.697, "c": 8.375, "beta": 108.65}, "sites": [["Cs", "2e", 0.1379, 0.25, 0.3421], ["Cu", "4f", 0.3889, 0.5177, 0.8511], ["I", "2e", 0.692, 0.25, 0.9081], ["Br", "2e", 0.6368, 0.25, 0.403], ["Cl", "2e", 0.1363, 0.25, 0.761]], "relaxed_in": "r²SCAN+rVV10", "before_relaxation": {"source": "a calculated one from the Open Quantum Materials Database", "space_group": "P2_1/m", "cell": {"a": 7.784, "b": 5.746, "c": 8.59, "beta": 109.26}, "sites": [["Cs", "2e", 0.1531, 0.25, 0.3515], ["Cu", "4f", 0.3817, 0.5013, 0.8531], ["I", "2e", 0.6842, 0.25, 0.9119], ["Br", "2e", 0.6381, 0.25, 0.3914], ["Cl", "2e", 0.125, 0.25, 0.7583]]}}, "values": {"formation_energy_eV_per_atom": -0.985, "energy_above_hull_meV_per_atom": 0, "cohesive_energy_eV_per_atom": 3.2, "band_gap_eV": 2.38, "gap_is_direct": true, "least_direct_gap_eV": 2.38, "density_g_per_cm3": 4.89, "volume_Å3_per_atom": 28.42, "magnetic_order": "none", "formation_energy_with_spin_orbit_eV_per_atom": -0.979, "band_gap_with_spin_orbit_eV": 2.34, "least_direct_gap_with_spin_orbit_eV": 2.34, "dimensions_of_bonding": 3, "is_polar": false, "nearest_neighbours_Å": {"Cu–Cl": 2.37, "Cu–Br": 2.46, "Cu–I": 2.64, "Cs–Cl": 3.46}, "neighbours": {"Cs": "3 Cl (2 at 3.46 and 1 at 3.51 Å), 4 Br (1 at 3.63, 2 at 3.64 and 1 at 3.97 Å), 3 I (2 at 3.98 and 1 at 4.09 Å) and 2 Cu at 4.01 Å", "Cu": "1 Cl at 2.37 Å, 1 Br at 2.46 Å, 2 Cu at 2.53 and 2.65 Å and 2 I at 2.64 and 2.66 Å [CuClBrI₂ tetrahedron, angles 102 to 123°]", "I": "4 Cu (2 at 2.64 and 2 at 2.66 Å) and 3 Cs (2 at 3.98 and 1 at 4.09 Å)", "Br": "2 Cu at 2.46 Å (65° apart) and 4 Cs (1 at 3.63, 2 at 3.64 and 1 at 3.97 Å)", "Cl": "2 Cu at 2.37 Å (80° apart) and 3 Cs (2 at 3.46 and 1 at 3.51 Å)"}, "lowest_mixture_of_other_formulas": [{"formula": "CsCu2IBr2", "space_group": "P2_1/m", "share_of_atoms": 0.5, "formation_energy_eV_per_atom": -0.881, "structure_is_from": "OQMD"}, {"formula": "CsCu2ICl2", "space_group": "P2_1/m", "share_of_atoms": 0.5, "formation_energy_eV_per_atom": -1.08, "structure_is_from": "the Materials Project"}], "energy_above_that_mixture_meV_per_atom": -4}, "notes_on_the_results": {"notes": ["Through its 2 I, 1 Br and 1 Cl, Cu shares edges with 3 Cu, and corners with 2 Cu (Cu–I–Cu 92°). That count leaves out Cs.", "The formation energy is relative to bcc Cs, fcc Cu, solid I₂, solid Br₂ and Cl₂ molecules.", "No moments survive from a start with parallel spins.", "The band gap is direct, at Γ."], "on_the_method": {"known_error": "On compounds with a large volume per atom in our tests, it missed measured formation enthalpies by 0.06 eV per atom and volumes by 1.7% on average. Its competing phases and elements may have used any of our builds. Put on one zero, their energies agreed within 0.13 meV per atom in nine of ten, but about one magnetic run in fifty ended in another state."}}, "run_times": {"relaxation_and_ground_state": ["The learned potential PET-MAD, first guess at the structure, which DFT may not use (12 atoms): 12 s on 4 vCPUs (Intel Xeon).", "r²SCAN+rVV10 single point, 2 runs (12 atoms, 24 k-points): 13 s and 20 s (spin-polarised) on 4 vCPUs (Intel Xeon).", "r²SCAN+rVV10 single point (12 atoms, 120 k-points): 10 s on 16 vCPUs (Intel Xeon).", "r²SCAN+rVV10 relaxation (12 atoms, 24 k-points, 7 steps): 13 s on 16 vCPUs (Intel Xeon).", "r²SCAN+rVV10 single point with band energies (12 atoms, 36 k-points, bands at 75 k-points): 18 s on 16 vCPUs (Intel Xeon).", "r²SCAN+rVV10 single point with band energies (12 atoms, 36 k-points, bands at 5 k-points): 15 s on 4 vCPUs (Intel Xeon).", "r²SCAN+rVV10+SOC single point with band energies (12 atoms, 24 k-points, bands at 12 k-points): 8 s on 16 vCPUs (AMD EPYC).", "Together these used 17 vCPU-minutes."]}}